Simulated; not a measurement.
{"formula": "FeCo7", "space_group": "Fmmm", "property": "orbital make-up of the electronic states", "method": {"name": "r²SCAN, with Löwdin's projections of the states", "program": "our DFT code", "known_error": "In our tests on 61 crystals, our DFT code and VASP agreed within 0.05 eV on a centre and 1 point on a share nine times in ten, but another choice of orbitals often changes a share by 10 to 60% of itself, and typically moves a centre by 0.1 eV, or by 0.3 for an early metal's d and 0.7 for a metal's p."}, "notes": ["Our DFT code projects the states on free atoms' orbitals, made orthogonal by Löwdin's method, and our own script averages over energy, so counts and shares are approximate.", "A shell's centre is the mean energy of the middle 80% of its filled states, over all its element's atoms, and its marks are the means around their 10% and 90% points. Its count includes its share of the bonds, so a formally empty shell has one too.", "Energies are from the Fermi level, and states are counted down to −12 eV. A shell may have gaps between its marks, so its centre is a mean and needn't be a level. Weight in a distant band can pull a mark far out, and the centre too.", "Densities of states are of both spins, and are converged to about 5%, except beside narrow peaks and in dips. Those at the Fermi level are averaged over about 0.1 eV, so beside a steep edge they take in its tail.", "The rest of the states lies in shells that aren't named, such as most elements' outer s, or in no orbital, as between the atoms. Most metals' empty p shells aren't projected on, so their neighbours' counts and shares take in part of that weight.", "The remaining notes are on the crystal's structure and ground state.", "r²SCAN puts the magnetic metals Cr, Fe and Co too low in energy beside many of their compounds, so one that has been made can seem unstable, most of all where that element is among its competing phases.", "r²SCAN can give a metal moments that are too large, or that the real one lacks, and can choose the wrong order."], "structure": {"cell": {"a": 4.98, "b": 7.047, "c": 9.985}, "sites": [["Fe", "4a", 0, 0, 0], ["Co", "4b", 0, 0, 0.5], ["Co", "8i", 0, 0, 0.2525], ["Co", "16j", 0.25, 0.25, 0.1266]], "relaxed_in": "r²SCAN", "starting_structure": "a calculated one from the Alexandria database"}, "values": {"filled_shells": {"Fe 3d": {"electrons_per_atom": 6.7, "centre_eV": -3.02, "lower_mark_eV": -5.2, "upper_mark_eV": -1.0}, "Co 3d": {"electrons_per_atom": 7.8, "centre_eV": -2.84, "lower_mark_eV": -5.0, "upper_mark_eV": -1.0}}, "states_at_the_fermi_level_per_eV_per_atom": 0.59, "mean_states_per_eV_per_atom_in_ranges_from_the_fermi_level": {"−1.5 to 0 eV": 1.05, "−0.3 to 0 eV": 0.66, "0 to 0.3 eV": 0.59, "0 to 1.5 eV": 1.05}, "shares_at_the_fermi_level_percent": {"Co 3d": 75, "Fe 3d": 9, "the rest": 16}, "states_at_the_fermi_level_per_eV_per_atom_of_its_element": {"Fe 3d": 0.41, "Co 3d": 0.51}}, "ground_state": {"method": "r²SCAN", "program": "our DFT code", "energy_above_hull_meV_per_atom": 48, "magnetic_order": "ferromagnetic"}, "notes_on_the_results": {"notes": ["Within 1.5 eV of the Fermi level the density of states, per eV and atom and averaged over about 0.1 eV, is highest (1.98) at the lower end of that range. Within 1.5 eV of the Fermi level it is lowest (0.58) at +0.05 eV."]}, "run_times": {"this_property": ["Our DFT code, r²SCAN single point with density of states (8 atoms, 10×10×10 k-mesh, 17×17×17 k-mesh for the density of states, spin-polarised): 72 s on 16 vCPUs (AMD EPYC)."]}}